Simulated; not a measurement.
{"material": "amorphous Sn₅₀In₂₅Zn₂₅ oxide", "family": "amorphous oxide semiconductors", "design": {"base": "Sn", "second": "Zn", "second_percent": 25, "third": "In", "third_percent": 25, "fourth": null, "fourth_percent": 0}, "nominal_atomic_percent": {"In": 9.52, "O": 61.9, "Sn": 19.05, "Zn": 9.52}, "method": "One cell of this glass, which learned potentials quenched from the melt and DFT then relaxed. One cell's values scatter about the glass's. Springs kept the hot anions from pairing. So fast a quench leaves more disorder than a real glass has, and the composition may really crystallise or unmix. VASP then calculated the cells in r²SCAN+rVV10 at one k-point, without spin. A cell counts as relaxed if no force is over 0.15 eV/Å. A learned potential proposes how the ions follow a strain or a field, and directions in which it slides are pinned. That can leave one cell's modulus a fifth too high. The moduli are Voigt's averages, an upper bound. Neighbours are counted within 1.32 times the cation's usual distance to its three nearest anions, and their means are over the cations. The mean bond length averages each kind of bond's median. The formation energy is from the elements' crystals and molecules, whose runs had their own cutoff and k-meshes, with no correction. The electrons' responses are plain r²SCAN's. ε∞ is from our DFT code, by perturbation theory on a 3×3×3 mesh, with the cells as VASP had relaxed them. The ions' part of κ is VASP's, with Born charges from a finite field at one k-point. The spectrum is VASP's, of independent electrons on a 3×3×3 mesh, with the empty bands raised by HSE06's shift. Tauc's line is fitted where α is 30,000 to 200,000 per cm, and no gap is given where it ends well below the cells' lowest transitions. The index is at 633 nm, from our DFT code's ε∞, with that spectrum's dispersion.", "check_against_measurements": {"summary": "Against measurements on dense films and bulk glasses of oxides and oxynitrides, this method's mean error, and its root-mean-square error in a change, were: density 1% low and 5% (45 cases); Young's modulus 18% low and 21% (29 cases); index 1% high and 3% (34 cases); dielectric constant κ 3% low and 37% (76 cases); Tauc gap 13% low and 23% (31 cases, and 1 with no value). Over amorphous materials of all sorts, they were 1% high and 2% for 50 bond lengths, and 1% high and 13% for 53 coordination numbers. No formation energy or thermal conductivity was compared. Those cases had ε∞ from VASP's finite field at one k-point, so the index and κ with our DFT code's ε∞ haven't been compared with measurements.", "properties": {"density": {"bar": "met", "least_change_taken_as_resolved": "12%"}, "Young's modulus": {"bar": "missed, with an error in a change of 21% (23% among films), against a bar of 11% and 64% for predicting no change", "least_change_taken_as_resolved": "26%"}, "refractive index": {"bar": "missed, with an error in a change of 4.1% among films, against a bar of 3.5% and 19% for predicting no change", "least_change_taken_as_resolved": "7%"}, "dielectric constant κ": {"bar": "missed, with an error in a change of 37% (45% among films), against a bar of 15% and 90% for predicting no change", "least_change_taken_as_resolved": "57%"}, "mean bond length": {"bar": "missed, with an error in a change of 2.7% among films, against a bar of 2% and 22% for predicting no change", "least_change_taken_as_resolved": "4%"}, "mean coordination number": {"bar": "missed, with an error in a change of 13% (15% among films), against a bar of 10% and 69% for predicting no change", "least_change_taken_as_resolved": "17%"}}}, "atoms_in_the_cell": {"In": 10, "O": 63, "Sn": 19, "Zn": 10}, "density_g_per_cm3": 6.522, "youngs_modulus_gpa": 126.113, "mean_coordination": 5.436, "mean_bond_length_angstrom": 2.077, "formation_energy_ev_per_atom": -1.737, "static_dielectric_constant": 16.277, "refractive_index": 2.149, "tauc_gap_ev": 2.177, "bulk_modulus_gpa": 102.945, "shear_modulus_gpa": 48.661, "electronic_dielectric_constant": 4.349, "hse06_gap_between_levels_at_gamma_ev": 2.083, "failures": [], "structure_from_the_learned_potential": {"cubic_cell_side_angstrom": 10.901, "positions_angstrom": {"In": [[0.128, 7.733, 9.334], [6.334, 0.269, 6.841], [9.45, 9.298, 1.344], [5.942, 8.725, 1.32], [4.03, 5.476, 2.53], [1.227, 3.862, 4.238], [3.836, 10.881, 3.882], [7.334, 0.756, 3.142], [4.734, 10.817, 9.845], [6.581, 2.836, 0.008]], "O": [[10.673, 6.239, 0.048], [5.0, 1.543, 8.229], [0.38, 9.271, 7.835], [8.636, 5.227, 9.168], [0.151, 10.518, 1.86], [1.991, 5.019, 6.006], [3.143, 6.61, 4.079], [0.252, 5.827, 4.024], [9.686, 9.483, 10.17], [6.597, 9.919, 10.6], [7.306, 7.066, 3.405], [10.305, 2.964, 4.926], [4.486, 0.707, 5.718], [1.915, 0.536, 7.436], [4.891, 1.575, 0.201], [0.332, 3.617, 10.021], [2.51, 8.799, 2.458], [1.807, 2.375, 5.665], [1.369, 8.516, 10.869], [3.95, 9.547, 0.457], [2.586, 5.62, 10.08], [7.615, 1.994, 1.541], [5.307, 9.84, 8.111], [2.101, 6.167, 1.656], [2.666, 3.231, 8.393], [0.721, 6.265, 7.992], [2.842, 0.786, 2.203], [8.717, 5.295, 2.29], [6.604, 7.438, 8.479], [7.579, 2.403, 9.054], [3.316, 8.765, 6.3], [1.863, 0.381, 10.279], [5.269, 1.602, 3.243], [5.303, 4.84, 4.141], [7.928, 7.634, 0.275], [4.575, 3.442, 6.365], [0.788, 8.12, 5.179], [10.52, 1.475, 8.625], [7.634, 9.636, 2.421], [1.869, 10.632, 4.496], [8.029, 10.264, 7.758], [5.157, 4.044, 1.338], [3.022, 3.662, 3.184], [10.329, 7.838, 2.578], [5.673, 4.24, 9.514], [7.132, 10.681, 4.965], [9.407, 1.242, 3.184], [0.221, 3.661, 2.158], [3.447, 8.015, 9.1], [9.131, 5.758, 5.771], [7.059, 2.285, 6.234], [8.824, 8.366, 5.159], [8.748, 3.771, 0.287], [9.82, 3.464, 7.289], [4.137, 6.017, 7.349], [5.804, 7.87, 5.811], [7.776, 3.491, 3.874], [10.536, 0.043, 5.795], [5.177, 9.218, 3.398], [2.624, 3.306, 0.452], [9.169, 7.799, 8.164], [7.064, 4.75, 6.806], [4.774, 6.952, 1.102]], "Sn": [[8.755, 5.825, 0.258], [8.571, 3.681, 5.716], [4.735, 7.974, 7.618], [2.401, 5.215, 8.018], [3.924, 2.407, 1.813], [3.347, 1.877, 6.913], [6.983, 8.778, 4.432], [0.136, 1.805, 6.646], [7.81, 8.998, 9.304], [1.086, 4.736, 0.608], [9.286, 6.758, 3.913], [9.194, 3.065, 2.321], [1.372, 7.438, 3.291], [9.432, 3.197, 9.237], [1.56, 9.734, 6.25], [1.976, 10.222, 1.092], [3.136, 7.563, 0.073], [6.077, 3.275, 7.823], [8.023, 6.304, 7.565]], "Zn": [[1.726, 2.23, 9.849], [9.453, 9.496, 6.671], [4.056, 4.335, 10.422], [5.552, 2.892, 4.701], [0.539, 6.402, 6.065], [4.135, 8.089, 4.68], [3.98, 5.269, 5.539], [0.311, 10.669, 9.224], [6.891, 5.157, 3.195], [0.09, 0.256, 3.75]]}}, "structure_relaxed_by_dft": {"cubic_cell_side_angstrom": 10.885, "positions_angstrom": {"In": [[0.127, 7.725, 9.323], [6.321, 0.268, 6.837], [9.445, 9.308, 1.348], [5.943, 8.702, 1.324], [4.023, 5.468, 2.537], [1.224, 3.862, 4.237], [3.837, 10.86, 3.877], [7.326, 0.76, 3.144], [4.703, 10.8, 9.834], [6.577, 2.827, 0.006]], "O": [[10.651, 6.223, 0.043], [4.99, 1.546, 8.225], [0.384, 9.251, 7.829], [8.615, 5.222, 9.137], [0.161, 10.524, 1.848], [1.98, 5.012, 6.0], [3.13, 6.595, 4.078], [0.246, 5.815, 4.006], [9.669, 9.481, 10.159], [6.574, 9.907, 10.584], [7.284, 7.062, 3.372], [10.284, 2.954, 4.909], [4.478, 0.708, 5.712], [1.914, 0.532, 7.433], [4.884, 1.573, 0.204], [0.346, 3.609, 9.989], [2.512, 8.791, 2.466], [1.8, 2.373, 5.658], [1.36, 8.502, 10.87], [3.952, 9.526, 0.472], [2.581, 5.618, 10.062], [7.614, 1.967, 1.522], [5.279, 9.833, 8.099], [2.097, 6.164, 1.654], [2.651, 3.226, 8.374], [0.698, 6.244, 7.992], [2.835, 0.787, 2.202], [8.718, 5.292, 2.275], [6.58, 7.427, 8.476], [7.573, 2.404, 9.031], [3.322, 8.754, 6.287], [1.89, 0.373, 10.252], [5.261, 1.598, 3.237], [5.302, 4.84, 4.141], [7.9, 7.623, 0.268], [4.566, 3.439, 6.359], [0.787, 8.103, 5.178], [10.475, 1.461, 8.605], [7.627, 9.625, 2.419], [1.873, 10.616, 4.496], [8.006, 10.232, 7.738], [5.169, 4.044, 1.345], [3.019, 3.656, 3.18], [10.314, 7.839, 2.568], [5.674, 4.239, 9.504], [7.107, 10.665, 4.959], [9.4, 1.23, 3.178], [0.223, 3.651, 2.151], [3.425, 8.018, 9.093], [9.11, 5.747, 5.746], [7.06, 2.277, 6.221], [8.816, 8.347, 5.141], [8.754, 3.756, 0.28], [9.82, 3.475, 7.273], [4.131, 6.007, 7.355], [5.812, 7.845, 5.814], [7.763, 3.483, 3.857], [10.515, 0.042, 5.79], [5.169, 9.199, 3.394], [2.626, 3.308, 0.456], [9.15, 7.784, 8.158], [7.044, 4.744, 6.791], [4.771, 6.933, 1.108]], "Sn": [[8.73, 5.816, 0.241], [8.555, 3.676, 5.703], [4.723, 7.964, 7.616], [2.387, 5.208, 8.005], [3.923, 2.404, 1.813], [3.342, 1.875, 6.906], [6.975, 8.764, 4.425], [0.133, 1.798, 6.635], [7.793, 8.986, 9.296], [1.083, 4.727, 0.605], [9.266, 6.745, 3.886], [9.183, 3.053, 2.315], [1.367, 7.43, 3.292], [9.425, 3.198, 9.217], [1.562, 9.713, 6.248], [1.982, 10.207, 1.091], [3.129, 7.547, 0.082], [6.066, 3.274, 7.811], [7.995, 6.306, 7.538]], "Zn": [[1.748, 2.221, 9.841], [9.445, 9.468, 6.661], [4.062, 4.35, 10.416], [5.544, 2.889, 4.692], [0.508, 6.386, 6.064], [4.141, 8.061, 4.674], [3.982, 5.266, 5.538], [0.309, 10.656, 9.216], [6.878, 5.148, 3.167], [0.11, 0.261, 3.744]]}}, "run_times": ["r²SCAN response to a field in our DFT code, 4 runs (97 to 102 atoms): 27 to 37 s each on one H100."]}